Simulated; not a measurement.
{"formula": "PbLa3VO8", "space_group": "Cmcm", "property": "Seebeck coefficient against doping and temperature", "of": {"carriers": "electrons"}, "method": {"name": "Boltzmann equation at a constant relaxation time, on r²SCAN's bands with spin–orbit coupling", "program": "The DFT code and BoltzTraP2 26.3.1", "known_error": "In our only tests with gaps over 1 eV in r²SCAN, on three oxides and TiCoSb, whose gaps reach 2.2 eV, it fell short of all 14 measured coefficients, typically by a third. Our checks add no k-points between the lines that a note describes, so a value can occasionally be off by several times what they show, above all where many bands cross near an edge, as in a supercell."}, "notes": ["Each mass is that of one parabolic band with as many electrons and the same conductivity or Seebeck coefficient.", "While one sign of carrier conducts, the coefficient depends on how the relaxation time changes with energy, and not on its length. The second set of values has scattering in proportion to the density of states, which in doped crystals missed measurements by more, nearly always falling short, and sometimes had the wrong sign.", "Doping only moves the Fermi level in the static crystal's bands, which is crude at 10²¹ per cm³. Phonon drag and polarons are left out, and whether the crystal can be so doped or so heated isn't calculated.", "The remaining notes are on the crystal's structure and ground state.", "In our tests on thirteen oxides of pentavalent V, the gap in r²SCAN was from 13% narrower than the measured one to 30% wider, and more often wider."], "caution": "Some of these results are doubtful; see the notes after them.", "values": {"net_doping_per_cm3": [1e+18, 1e+19, 1e+20, 1e+21], "seebeck_coefficient_microvolt_per_K": {"300 K": [-734, -536, -338, -149], "600 K": [-784, -585, -387, -186], "900 K": [-803, -604, -406, -204]}, "seebeck_coefficient_with_scattering_by_density_of_states_microvolt_per_K": {"300 K": [-702, -504, -307, -130], "600 K": [-770, -571, -373, -176], "900 K": [-793, -594, -396, -194]}, "seebeck_coefficient_by_axis_microvolt_per_K": {"a": {"300 K": [-686, -487, -289, -90], "600 K": [-747, -549, -350, -155], "900 K": [-788, -590, -392, -196]}, "b": {"300 K": [-677, -479, -282, -103], "600 K": [-755, -557, -359, -167], "900 K": [-794, -596, -398, -201]}, "c": {"300 K": [-750, -552, -354, -162], "600 K": [-791, -592, -394, -191], "900 K": [-805, -607, -408, -205]}}, "conductivity_over_relaxation_time_1e18_per_ohm_m_s": {"300 K": [0.0075, 0.074, 0.74, 6.8], "600 K": [0.0058, 0.058, 0.57, 5.3], "900 K": [0.0044, 0.044, 0.44, 4.1]}, "conductivity_over_relaxation_time_by_axis_1e18_per_ohm_m_s": {"a": {"300 K": [0.0047, 0.047, 0.46, 3.3], "600 K": [0.0025, 0.025, 0.25, 2.0], "900 K": [0.0017, 0.017, 0.17, 1.5]}, "b": {"300 K": [0.00068, 0.0068, 0.065, 0.44], "600 K": [0.00037, 0.0037, 0.036, 0.3], "900 K": [0.00026, 0.0026, 0.026, 0.23]}, "c": {"300 K": [0.017, 0.17, 1.7, 17], "600 K": [0.014, 0.14, 1.4, 14], "900 K": [0.011, 0.11, 1.1, 11]}}, "fermi_level_above_the_conduction_band_bottom_eV": {"300 K": [-0.16, -0.1, -0.04, 0.03], "600 K": [-0.38, -0.26, -0.14, -0.01], "900 K": [-0.61, -0.43, -0.25, -0.06]}, "conductivity_mass_in_electron_masses": {"300 K": [3.8, 3.8, 3.8, 4.1], "600 K": [4.9, 4.9, 4.9, 5.3], "900 K": [6.3, 6.3, 6.4, 6.9]}, "seebeck_mass_in_electron_masses": {"300 K": [6.5, 6.5, 6.4, 6.0], "600 K": [4.7, 4.7, 4.7, 4.2], "900 K": [3.7, 3.7, 3.6, 3.3]}, "highest_power_factor_over_relaxation_time_1e10_W_per_m_K2_s": {"300 K": 15, "600 K": 18, "900 K": 17}, "doping_at_that_power_factor_per_cm3": {"300 K": 8e+20, "600 K": 9e+20, "900 K": 1e+21}, "seebeck_coefficient_at_that_power_factor_microvolt_per_K": {"300 K": -170, "600 K": -193, "900 K": -204}, "gap_of_these_bands_eV": 2.99}, "structure": {"cell": {"a": 5.879, "b": 17.956, "c": 7.913}, "sites": [["Pb", "4c", 0, 0.2103, 0.25], ["La", "4c", 0, 0.0067, 0.25], ["La", "8f", 0, 0.3954, 0.5115], ["V", "4c", 0, 0.8133, 0.25], ["O", "8e", 0.2577, 0, 0], ["O", "8f", 0, 0.2404, 0.5742], ["O", "8g", 0.234, 0.8727, 0.25], ["O", "8g", 0.2479, 0.118, 0.25]], "relaxed_in": "r²SCAN", "starting_structure": "a measured one from the Crystallography Open Database"}, "ground_state": {"method": "r²SCAN", "program": "dft", "energy_above_hull_meV_per_atom": 0, "magnetic_order": "none"}, "notes_on_the_results": {"notes": ["The bands have a gap of 2.99 eV, against a gap of 2.98 eV without spin–orbit coupling. r²SCAN puts empty f bands too low and filled ones too high, so these results would be unreliable if the narrow f bands of La lay near a band edge, which this calculation doesn't tell.", "Within 0.3 eV of their bottom, the conduction bands have minima at the zone-boundary point k = (0, 0, 0.5) (one valley, shared by 2 bands), at the zone-boundary point k = (0.5, 0.5, 0.5) (one valley, 0.06 eV higher) and at the zone-boundary point k = (0.5, 0.5, 0.5) (one valley, 0.28 eV higher). Here k is in the reciprocal axes of the conventional cell. Valleys with a barrier of under 15 meV between them count as one. Where two bands cross, the interpolation can make the crossing look like a valley.", "The sums count the calculated bands' states within 1.2 eV of the band edges, with BoltzTraP2's limit on the Fermi function's argument (fd._FD_XMAX) set to 60. For the second set, our script finds the mean squared velocity at each energy in bins of 0.005 meV, on up to eight randomly shifted k-meshes.", "BoltzTraP2 interpolated the bands from 285 k-points that symmetry leaves distinct, and misses further points near the edges by about 2 meV. The crystal's lattice planes lie up to 9.0 Å apart, so each k-point near a band edge was put on a line of 16 across the zone, at right angles to those planes. As a check, the sums were repeated with lines of half as many, and with a Fourier series that is smoother from one line to the next, each time with other random shifts. That changes the given tables of Seebeck coefficients and conductivities by 1% or less, with a coefficient's size taken as at least 86 μV/K and at most 500.", "The values without an axis are for grains of all orientations side by side. It can conduct under 5% as well along b as it does at best, so the coefficient there is of little use.", "The highest power factor is sought among the dopings of 10¹⁷ to 10²¹ per cm³ that give the coefficient the carriers' own sign, and leave the Fermi level within 0.5 eV of the gap. At 900 K it is still rising at one of those limits."]}, "run_times": {"this_property": ["r²SCAN+SOC single point with band energies, 2 runs (26 atoms, 24 k-points): 56 s (bands at 28 k-points) and 3.0 min (bands at 111 k-points) on 16 vCPUs (Intel Xeon).", "r²SCAN+SOC single point with band energies, 2 runs (26 atoms, 24 k-points, bands at 96 k-points): 2.1 to 5.5 min each on 16 vCPUs (Intel Xeon).", "BoltzTraP2, band interpolation and Boltzmann transport, 3 runs (26 atoms, 21 bands): from 18 s (148 irreducible k-points) to 20 s (285 irreducible k-points) on 4 vCPUs (Intel Xeon), summing to 57 s.", "BoltzTraP2, band interpolation and search for valleys (26 atoms, 21 bands, 99 irreducible k-points): 2 s on 4 vCPUs (Intel Xeon).", "Together these used 3.2 vCPU-hours."]}}